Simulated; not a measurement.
{"formula": "AgAu2Bi", "space_group": "P4/mmm", "property": "electric field gradients and quadrupole couplings", "method": {"name": "r²SCAN", "program": "dft", "known_error": "These runs use's own PAW data, which differ from the ground state's."}, "notes": ["Spin–orbit coupling is left out, which can move the gradients at and beside Au and Bi. In our tests it moved some heavy elements' by next to nothing, and Bi's in Bi₂Se₃ by over half."], "caution": "Some of these results are doubtful; see the notes after them.", "values": {"sites": {"Ag": {"Vzz_1e21_V_per_m2": -3.02, "asymmetry": 0.0}, "Au": {"Vzz_1e21_V_per_m2": -4.66, "asymmetry": 0.54, "isotope": "197Au", "quadrupole_coupling_size_MHz": 61.6, "highest_NQR_line_MHz": 32.3}, "Bi": {"Vzz_1e21_V_per_m2": 12.4, "asymmetry": 0.0, "Vzz_axis": "along c", "isotope": "209Bi", "quadrupole_coupling_size_MHz": 126, "highest_NQR_line_MHz": 21.1}}}, "structure": {"cell": {"a": 4.375, "c": 4.269}, "sites": [["Ag", "1a", 0, 0, 0], ["Au", "2e", 0, 0.5, 0.5], ["Bi", "1c", 0.5, 0.5, 0]], "relaxed_in": "r²SCAN", "starting_structure": "a calculated one from the Alexandria database"}, "ground_state": {"method": "r²SCAN", "program": "dft", "energy_above_hull_meV_per_atom": 131, "magnetic_order": "none"}, "notes_on_the_results": {"notes": ["The gradients are for atoms at rest. Vzz is the tensor's principal value of largest size. A coupling is the size of eQVzz/h, for the isotope's tabulated quadrupole moment Q (Stone, IAEA, INDC(NDS)-0833, 2021, and for Bi arXiv:2503.19488).", "By Löwdin's projections in the DFT code, Bi's p orbital along the axis of Vzz holds 1.11 electrons, and the two across it 1.18 each on average. These counts move charge from anions to cations, so they compare only between sites with like neighbours, and to about 0.03 electron. In our tests an imbalance of under 0.2 electron followed the gradient poorly.", "The gradient at Au is less sure than the known error says. Those of linear gold(I) were 11 to 38% too small, and those of square-planar gold(III) up to 1.9 mm/s off, most of all where the measured one is near zero.", "At Ag and Au, a coarser mesh of k-points may change the gradient by up to a quarter, or by 0.04 × 10²¹ V/m² where it is small."]}, "run_times": {"this_property": ["r²SCAN single point with electric field gradients (4 atoms, 11,664 k-points): 2.1 min on 4 vCPUs (Intel Xeon).", "r²SCAN single point with electric field gradients on a coarser k-mesh as a check (4 atoms, 4,732 k-points): 24 s on 4 vCPUs (Intel Xeon).", "r²SCAN single point (4 atoms, 2,592 k-points): 63 s on 4 vCPUs (Intel Xeon).", "Together these used 14 vCPU-minutes."]}}